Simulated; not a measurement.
{"title": "Selective deposition: binding and first reactions of CF₃COOH [trifluoroacetic acid] on amorphous Si₃N₄ with 4.3 NH₂ and 4.3 NH per nm²", "notation": "A star marks what is bound to the surface.", "series": [{"series": "Selective deposition: CF₃COOH [trifluoroacetic acid] on each surface", "what_changes": "the surface"}, {"series": "Selective deposition: each inhibitor on amorphous Si₃N₄ with 4.3 NH₂ and 4.3 NH per nm²", "what_changes": "the inhibitor"}], "method": {"slab": "The slab was cut from a glass that learned NEP potentials quenched from the melt, and that r²SCAN+rVV10 relaxed to zero stress. Its lower part is held, and the cut bonds there are capped with H. The learned PET-MAD-S 1.6 annealed both the glass and the slab's top, and r²SCAN+rVV10 then chose among several forms. For this record DFT relaxed all but the 39 held atoms of the slab's 105 (Si₃₁N₄₆H₂₈), in a periodic cell of 10.73 by 10.87 Å at 87° (1.16 nm²) that is 27.5 Å high.", "dft": "Plane-wave PAW DFT, with a cutoff of 570 eV (around which the plane waves fade out), the Γ point alone, Gaussian smearing of 0.01 eV and a dipole correction. Each gas is one molecule in a box, at the same cutoff. Structures were converged on r²SCAN+rVV10's own forces, to 0.03 eV/Å unless a doubt says otherwise, by our optimiser, in which a learned potential only chooses the next point. Each energy is then a single point with a search for lower electronic states, magnetic ones included. The values in HSE06-D3(BJ), optB88-vdW, rev-vdW-DF2 and ωB97M-V are such single points on r²SCAN+rVV10's structures, and not those methods' own minima or saddles.", "search_for_poses": "Poses of the whole molecule were proposed by the learned potential PET-MAD-S 1.6.0 and another learned potential, from 240 starts and by brief heating. DFT relaxed 10 of the lowest. The bound state is the lowest that stayed whole, of those and of the reactions' own starts, and a lower one may exist.", "search_for_reactions": "The sorts of reaction were chosen by rule, from the molecule's groups and the face's sites. Each was searched with the potential PET-MAD (PET-MAD-S 1.6, learned from r²SCAN without spin), with D3(BJ) added, from many docked starts at a few sites of each kind and from the lowest poses, by climbing from half-made bonds and by driving them. A second search with a learned potential proposed further paths. DFT followed the likeliest paths of the likeliest sorts, going by their tops and by how firmly their products are held. A product is its own path's, and a lower one may lie at another site. A saddle has a negative curvature in DFT, and was followed down on both sides. No barrier was searched for between the gas, the bound state and a path's own start, unless its outcome or doubts say so. A lower path, or another reaction altogether, may exist.", "warnings": "The optimiser's points go through the program's interface for dynamics, which can warn of a trajectory's energy whenever the search jumps to an unrelated structure. A real change of electronic state at a given structure shows against its single point, and is then listed as a doubt.", "states": "All of these are r²SCAN+rVV10's, unless a key names another method. An atom's number is its place in the cell, and a bonded neighbour is any atom within about 1.3 times the sum of the covalent radii, which at a saddle can be a mere contact. Energies count from the surface before the step, with any arriving gas far away. An imaginary wavenumber is from DFT's curvature along a direction that the optimiser's model gave, so its size is a lower limit. A slab's gap and edges are those of the whole thin slab at its k-points, surface states and underside included, so they aren't the material's own. Where a molecule has no bound empty level, its LUMO is a state of its box. The dipole is the whole cell's, and is positive where its positive end is on top. Lists of vibrations hold the other atoms still, and so can give a smaller imaginary one. Positions are those of the molecule and the atoms that hold it, with the vacuum along +z."}, "known_errors": ["This method's transition states missed our check against measurements: r²SCAN+rVV10 put 18 of 19, mostly of small molecules on silicon and metals, lower against the gas than experiments do, and was off by 0.38 eV on average (76% of their mean size, or 3.7 decades in a rate at 250 °C), and rev-vdW-DF2 by 0.30 eV (59%). A second check judged r²SCAN+rVV10's mean errors by pass marks that we fixed beforehand. Its measurements are mostly of small molecules, and its desorptions mostly of weakly bound ones, near 200 K. The 55 free-energy barriers to desorption from metals were 22% off, mostly too high, which passes, but is no better than guessing one value for all (rev-vdW-DF2 was 30% off, mostly too low, and misses). Without Au and Ag r²SCAN+rVV10's error is 32%, which would miss. The 31 on bare oxides and graphite were 18% off, which passes (rev-vdW-DF2 was 29% off, and misses). The 20 prefactors of desorption were 1.5 decades off, mostly too high, which only just passes, but is no better than guessing one value for all. The 16 free-energy barriers to a first reaction on metals were 26% off, mostly too low, which misses (rev-vdW-DF2 was 26% off, mostly too low, and misses). The 14 free-energy barriers to a layer's decomposition on metals were 51% off, mostly too high, which misses, and is no better than guessing one value for all (rev-vdW-DF2 was 50% off, and misses). The worst was four times too high, in a perfect layer that left its fragments no free site, and 3 more layers gave no value. The 10 chances that a precursor reacts at a collision were 4.2 decades off, too high in 8, which misses, and is no better than guessing one value for all (rev-vdW-DF2 was 4.0 decades off, too high in 8, and misses). About half of those references are our estimates from the dose that saturates a face, whereas the calculation is for its best site. The 12 chances that H₂ or CH₄ reacts at a collision with a metal were 1.6 decades off, too high in 12, which passes (rev-vdW-DF2 was 1.0 decades off, too high in 10, and passes). The 43 full layers' densities were 27% off, which misses. On metals the outcome was right for 42 of 43 molecules that react on heating, and 18 of 27 that leave whole, which misses. Another 5 of its slowest cases hadn't ended. No rate was checked for a precursor of Mo, Ru or Hf, on a native oxide, or for any precursor on a layer.", "In r²SCAN+rVV10, 39 bound states moved by 0.02 eV on average (1% of the binding), and by 0.2 eV at most. The tops of 34 fastest reactions moved by 0.11 eV (11% of the barrier): four were lower by 0.1 to 0.5 eV, and three were higher, the worst by 0.8 and 1.2 eV. Once a slower reaction's top fell by 0.5 eV, which made it the fastest. Both searches share their potentials and their rules for sites, so they can miss the same path.", "Outside the rates, energies are electronic ones, extrapolated to no smearing, with no zero-point, thermal or entropy terms and no spin–orbit coupling. They hold for this slab and coverage, and the slab's size wasn't varied for this case.", "The face is one ideal slab, without steps, defects or impurities other than any that its description names, and it carries one such molecule in each cell.", "These are calculated steps on ideal slabs, and no forecast of whether or where a film grows, even where the methods agree. A rule that we built on such steps called 22 of 50 published cases of selective deposition rightly (44%), where always saying “no selectivity” gets 25.", "The Si₃N₄ slab isn't in its lowest form. The values here count from the slab as it was prepared, unless they say otherwise."], "doubts": ["This is one patch of 1.2 nm² of one glass, whose sites differ from each other and from other patches'. Its top has tetrahedra that share an edge, which may be unusually reactive."], "binding": {"value": {"quantity": "adsorption energy, which is negative where it binds. With its sign turned it's the barrier to desorption, if none lies in the way of adsorption", "eV": {"r²SCAN+rVV10": -0.96, "HSE06-D3(BJ)": -0.92, "optB88-vdW": -0.99, "rev-vdW-DF2": -0.85, "ωB97M-V": -0.92}, "agreement": "The slab's 5 methods with dispersion agree on the sign, and span 0.14 eV, or 15% of r²SCAN+rVV10's value."}, "relaxed_poses_above_the_lowest_in_r²SCAN+rVV10_eV": "0.00 (it reacted), 0.00 (it reacted), 0.04 (it reacted), 0.05 (it reacted), 0.06 (it reacted), 0.06 (it reacted), 0.09 (it reacted), 0.23 (it reacted), 0.26 (it reacted), 0.47. These are the relaxations' own energies, before any search for a lower magnetic state.", "held_by": "1 hydrogen bond between its H and the face's N and 2 hydrogen bonds between its O and the face's H", "shortest_distances_Å": {"its H to the face's N": 1.73, "its O to the face's H": 2.28}, "its_most_stretched_bond": "O–H, by 6%", "states": {"the surface alone": {"bonded_neighbours_Å": {"Si52": "N44 1.73, N67 1.74, N57 1.75, N34 1.78", "N57": "Si52 1.75, Si42 1.76, Si69 1.78"}, "bader_charges_e": {"Si52": 3.19, "N57": -2.38}, "gap_eV": {"r²SCAN+rVV10": 3.77, "HSE06-D3(BJ)": 4.4}, "band_edges_from_the_vacuum_eV": {"r²SCAN+rVV10": {"highest_filled": -4.53, "lowest_empty": -0.76}, "HSE06-D3(BJ)": {"highest_filled": -5.15, "lowest_empty": -0.75}}, "dipole_e_Å": 0.48}, "the free molecule": {"bonded_neighbours_Å": {"F110": "C109 1.34", "H113": "O106 0.97"}, "bader_charges_e": {"F110": -0.66, "H113": 0.61}, "homo_lumo_gap_eV": {"r²SCAN+rVV10": 5.75, "HSE06-D3(BJ)": 7.22}}, "the bound molecule": {"bonded_neighbours_Å": {"Si52": "N44 1.73, N67 1.74, N34 1.77, N57 1.80, N43 2.28", "N57": "Si42 1.78, Si52 1.80, Si69 1.81", "F110": "C109 1.35", "H113": "O106 1.03"}, "bader_charges_e": {"Si52": 3.19, "N57": -2.33, "F110": -0.67, "H113": 0.63, "sum over the atoms from the gas": -0.11}, "gap_eV": {"r²SCAN+rVV10": 3.45, "HSE06-D3(BJ)": 4.58}, "dipole_e_Å": 0.01}}, "vibrations": {"method": "r²SCAN+rVV10, harmonic, with imaginary wavenumbers written as negative", "moving_atoms": "C2HF3NO2", "zero_point_energy_less_the_reactants_eV": -0.01, "wavenumbers_per_cm": [2635, 1802, 1460, 1323, 1211, 1158, 1114, 1010, 811, 782, 758, 733, 702, 592, 512, 473, 436, 399, 273, 254, 153, 101, 78, 69, 46, 29, 26]}, "positions_Å": "N34 4.98 8.63 9.97; Si42 1.97 7.06 11.10; N43 6.97 7.61 11.13; N44 5.00 6.28 11.23; Si52 4.76 7.95 11.58; N57 3.06 7.97 12.17; N67 5.25 9.28 12.60; Si69 2.14 9.38 12.84; O106 4.08 6.48 14.21; C107 3.53 6.43 15.40; O108 2.59 7.06 15.83; C109 4.28 5.40 16.28; F110 3.93 4.15 15.92; F111 5.61 5.50 16.13; F112 3.99 5.56 17.56; H113 3.53 7.04 13.55"}, "reactions": [{"sort": "condensation of its O–H with the face's N–H group", "equation": "NH₂* + CF₃COOH → O₂CCF₃* + NH₃", "reacting_bonds": {"where_the_path's_search_began": "in place of an NH₂ bonded to one Si, with the molecule's hydrogen going straight to the NH₂", "bonds_to_form": ["H113–N103", "Si71–O106"], "bonds_to_break": ["O106–H113"], "bonds_free_to_break_or_stay": ["Si71–N103"]}, "outcome": "Two saddles were found on the path. At the path's start a proton had already moved. Driven back in DFT, that met no clear barrier.", "values": [{"quantity": "barrier, from the bound molecule to the highest saddle", "eV": {"r²SCAN+rVV10": 0.6, "HSE06-D3(BJ)": 0.64, "optB88-vdW": 0.54, "rev-vdW-DF2": 0.57, "ωB97M-V": 0.53}, "agreement": "The slab's 5 methods with dispersion span 0.11 eV, or 18% of r²SCAN+rVV10's value."}, {"quantity": "energy of the highest saddle, from the reactants apart", "eV": {"r²SCAN+rVV10": -0.36, "HSE06-D3(BJ)": -0.28, "optB88-vdW": -0.45, "rev-vdW-DF2": -0.29, "ωB97M-V": -0.39}, "agreement": "The slab's 5 methods with dispersion agree on the sign, and span 0.17 eV, or 47% of r²SCAN+rVV10's value."}, {"quantity": "largest rise to a saddle on the path itself, between the two states that give it in r²SCAN+rVV10", "definition": "The energy of saddle 2 less that of the path's start. It's the path's largest rise from a minimum to a later saddle.", "eV": {"r²SCAN+rVV10": 0.84, "HSE06-D3(BJ)": 0.86, "optB88-vdW": 0.81, "rev-vdW-DF2": 0.84, "ωB97M-V": 0.68}, "agreement": "The slab's 5 methods with dispersion span 0.18 eV, or 21% of r²SCAN+rVV10's value."}, {"quantity": "reaction energy with all the products on the surface, from the reactants apart", "eV": {"r²SCAN+rVV10": -1.3, "HSE06-D3(BJ)": -1.26, "optB88-vdW": -1.35, "rev-vdW-DF2": -1.2, "ωB97M-V": -1.3}, "agreement": "The slab's 5 methods with dispersion agree on the sign, and span 0.15 eV, or 12% of r²SCAN+rVV10's value."}, {"quantity": "reaction energy with the by-product in the gas, from the reactants apart", "eV": {"r²SCAN+rVV10": -0.8, "HSE06-D3(BJ)": -0.74, "optB88-vdW": -0.83, "rev-vdW-DF2": -0.74, "ωB97M-V": -0.81}, "agreement": "The slab's 5 methods with dispersion agree on the sign, and span 0.09 eV, or 11% of r²SCAN+rVV10's value."}, {"quantity": "desorption energy of the by-product, which includes the surface's relaxation afterwards, with no barrier searched for", "eV": {"HSE06-D3(BJ)": 0.51, "optB88-vdW": 0.53, "rev-vdW-DF2": 0.47, "ωB97M-V": 0.49}}], "states": [{"state": "the path's start", "is": "a minimum", "energy_eV": -1.2, "lengths_Å": {"H113–N103": 1.11, "Si71–O106": 3.63, "O106–H113": 1.47, "Si71–N103": 1.82}, "bonded_neighbours_Å": {"Si71": "N66 1.71, N70 1.75, N58 1.78, N103 1.82", "N103": "H104 1.02, H105 1.03, H113 1.11, Si71 1.82", "O106": "C107 1.25", "H113": "N103 1.11"}, "bader_charges_e": {"Si71": 3.17, "N103": -1.45, "O106": -1.24, "H113": 0.56, "sum over the atoms from the gas": -0.3}, "gap_eV": {"r²SCAN+rVV10": 3.95, "HSE06-D3(BJ)": 4.75}, "dipole_e_Å": -0.21}, {"state": "saddle 1", "is": "a saddle", "energy_eV": -0.54, "lengths_Å": {"H113–N103": 1.02, "Si71–O106": 2.2, "O106–H113": 1.98, "Si71–N103": 1.88}, "angles_deg": {"O106–H113–N103": 103, "Si71–N103–H113": 111, "H113–O106–Si71": 71, "N103–Si71–O106": 72}, "imaginary_wavenumber_per_cm": 97, "bonded_neighbours_Å": {"Si71": "N66 1.75, N70 1.76, N58 1.87, N103 1.88, O106 2.20", "N103": "H113 1.02, H105 1.03, H104 1.03, Si71 1.88", "O106": "C107 1.26, Si71 2.20", "H113": "N103 1.02"}, "bader_charges_e": {"Si71": 3.16, "N103": -1.39, "O106": -1.31, "H113": 0.45}, "gap_eV": {"r²SCAN+rVV10": 3.95, "HSE06-D3(BJ)": 4.71}, "dipole_e_Å": 0.03}, {"state": "intermediate 1", "is": "a minimum", "energy_eV": -0.63, "lengths_Å": {"H113–N103": 1.01, "Si71–O106": 1.84, "O106–H113": 2.17, "Si71–N103": 1.97}}, {"state": "saddle 2", "is": "a saddle", "energy_eV": -0.36, "lengths_Å": {"H113–N103": 1.01, "Si71–O106": 1.73, "O106–H113": 2.55, "Si71–N103": 2.67}, "angles_deg": {"O106–H113–N103": 82, "Si71–N103–H113": 113, "H113–O106–Si71": 95, "N103–Si71–O106": 69}, "imaginary_wavenumber_per_cm": 132, "bonded_neighbours_Å": {"Si71": "O106 1.73, N66 1.76, N70 1.78, N58 1.80", "N103": "H113 1.01, H105 1.02, H104 1.02", "O106": "C107 1.31, Si71 1.73", "H113": "N103 1.01"}, "bader_charges_e": {"Si71": 3.18, "N103": -1.14, "O106": -1.41, "H113": 0.35}, "gap_eV": {"r²SCAN+rVV10": 3.09, "HSE06-D3(BJ)": 4.22}, "dipole_e_Å": 0.06}, {"state": "the path's end", "is": "a minimum", "energy_eV": -1.3, "lengths_Å": {"H113–N103": 1.01, "Si71–O106": 1.71, "O106–H113": 2.65, "Si71–N103": 4.14}, "bonded_neighbours_Å": {"Si71": "O106 1.71, N66 1.72, N70 1.75, N58 1.77", "N103": "H105 1.01, H113 1.01, H104 1.02", "O106": "C107 1.32, Si71 1.71", "H113": "N103 1.01"}, "bader_charges_e": {"Si71": 3.2, "N103": -1.1, "O106": -1.4, "H113": 0.37}, "gap_eV": {"r²SCAN+rVV10": 3.21, "HSE06-D3(BJ)": 4.34}, "dipole_e_Å": 0.1}, {"state": "the surface after the step", "is": "a minimum", "lengths_Å": {"Si71–O106": 1.7}, "bonded_neighbours_Å": {"Si71": "O106 1.70, N66 1.72, N70 1.76, N58 1.77", "O106": "C107 1.32, Si71 1.70"}, "bader_charges_e": {"Si71": 3.21, "O106": -1.4}, "gap_eV": {"r²SCAN+rVV10": 3.42, "HSE06-D3(BJ)": 4.54}, "band_edges_from_the_vacuum_eV": {"r²SCAN+rVV10": {"highest_filled": -5.39, "lowest_empty": -1.97}, "HSE06-D3(BJ)": {"highest_filled": -6.02, "lowest_empty": -1.48}}, "dipole_e_Å": -0.07}, {"state": "the leaving gas", "is": "a molecule of NH₃", "lengths_Å": {"H113–N103": 1.01}, "bonded_neighbours_Å": {"N103": "H113 1.01, H105 1.01, H104 1.01", "H113": "N103 1.01"}, "bader_charges_e": {"N103": -1.05, "H113": 0.35}, "homo_lumo_gap_eV": {"r²SCAN+rVV10": 6.24, "HSE06-D3(BJ)": 6.76}}], "vibrations_at_its_top": {"method": "r²SCAN+rVV10, harmonic, with imaginary wavenumbers written as negative", "moving_atoms": "C2H5F3N2O2Si", "zero_point_energy_less_the_reactants_eV": 0.02, "wavenumbers_per_cm": [3588, 3572, 3508, 3410, 3376, 1764, 1680, 1616, 1351, 1186, 1183, 1150, 1128, 1051, 991, 845, 804, 751, 728, 646, 625, 611, 592, 579, 556, 516, 491, 478, 470, 425, 401, 390, 337, 286, 250, 235, 234, 184, 161, 108, 65, 52, 44, 27, -109]}, "positions_Å": {"saddle 2": "N58 -0.25 1.39 12.28; N66 2.18 2.66 12.52; N70 2.31 -0.05 13.35; Si71 1.25 1.37 13.28; N103 -0.60 0.28 14.86; H104 -0.36 -0.70 14.96; H105 -1.50 0.33 14.38; O106 1.36 1.99 14.89; C107 2.51 2.11 15.49; O108 3.26 3.06 15.46; C109 2.91 0.91 16.40; F110 1.99 -0.06 16.44; F111 4.07 0.38 15.97; F112 3.10 1.35 17.65; H113 -0.67 0.72 15.76", "the surface after the step": "N58 -0.23 1.35 12.27; N66 2.22 2.70 12.56; N70 2.34 -0.02 13.31; Si71 1.30 1.38 13.17; O106 0.81 1.73 14.76; C107 1.63 2.17 15.69; O108 2.81 2.37 15.61; C109 0.85 2.39 17.01; F110 -0.26 3.12 16.80; F111 0.47 1.21 17.52; F112 1.60 3.03 17.91"}}, {"sort": "a reaction in which its O–H bond parts", "equation": "CF₃COOH → C₂O₂F₃* + H*", "reacting_bonds": {"where_the_path's_search_began": "as in a pose that reacted while it was relaxed", "bonds_to_form": ["H113–N72"], "bonds_to_break": ["O106–H113"]}, "outcome": "No barrier was found along this path. DFT followed it downhill to the reacted state. It starts 0.42 eV below the reactants apart, with the gas's nearest atom 2.6 Å from one of the surface's.", "values": [{"quantity": "reaction energy with all the products on the surface, from the reactants apart", "eV": {"r²SCAN+rVV10": -1.43, "HSE06-D3(BJ)": -1.38, "optB88-vdW": -1.49, "rev-vdW-DF2": -1.35, "ωB97M-V": -1.33}, "agreement": "The slab's 5 methods with dispersion agree on the sign, and span 0.16 eV, or 11% of r²SCAN+rVV10's value."}], "states": [{"state": "the path's end", "is": "a minimum", "energy_eV": -1.43, "lengths_Å": {"H113–N72": 1.07, "O106–H113": 1.63}, "bonded_neighbours_Å": {"N72": "H90 1.02, H113 1.07, Si69 1.84, Si59 1.85", "O106": "C107 1.26", "H113": "N72 1.07"}, "bader_charges_e": {"N72": -1.76, "O106": -1.26, "H113": 0.53, "sum over the atoms from the gas": -0.35}, "gap_eV": {"r²SCAN+rVV10": 4.11, "HSE06-D3(BJ)": 5.0}, "dipole_e_Å": -0.4}]}, {"sort": "scission of its O–H bond", "equation": "CF₃COOH → O₂CCF₃* + H*, opening one of the face's Si–N bonds", "reacting_bonds": {"where_the_path's_search_began": "with the molecule's H brought to an NH bonded to two Si, and its O to a Si atom bonded to four N and one Si, across the bond between those", "bonds_to_form": ["H113–N72", "O108–Si59"], "bonds_to_break": ["O106–H113", "N72–Si59"]}, "outcome": "Two saddles were found on the path. At the path's start a proton had already moved. Driven back in DFT, that met no clear barrier.", "values": [{"quantity": "barrier, from the bound molecule to the highest saddle", "eV": {"r²SCAN+rVV10": 0.0, "HSE06-D3(BJ)": 0.05, "optB88-vdW": 0.03, "rev-vdW-DF2": 0.01, "ωB97M-V": -0.01}, "agreement": "The slab's 5 methods with dispersion lie on both sides of zero, and span 0.06 eV."}, {"quantity": "energy of the highest saddle, from the reactants apart", "eV": {"r²SCAN+rVV10": -0.96, "HSE06-D3(BJ)": -0.87, "optB88-vdW": -0.95, "rev-vdW-DF2": -0.84, "ωB97M-V": -0.93}, "agreement": "The slab's 5 methods with dispersion agree on the sign, and span 0.12 eV, or 12% of r²SCAN+rVV10's value."}, {"quantity": "largest rise to a saddle on the path itself, between the two states that give it in r²SCAN+rVV10", "definition": "The energy of saddle 1 less that of the path's start. It's the path's largest rise from a minimum to a later saddle.", "eV": {"r²SCAN+rVV10": 0.43, "HSE06-D3(BJ)": 0.48, "optB88-vdW": 0.47, "rev-vdW-DF2": 0.45, "ωB97M-V": 0.37}, "agreement": "The slab's 5 methods with dispersion span 0.11 eV, or 26% of r²SCAN+rVV10's value."}, {"quantity": "reaction energy with all the products on the surface, from the reactants apart", "eV": {"r²SCAN+rVV10": -1.53, "HSE06-D3(BJ)": -1.38, "optB88-vdW": -1.53, "rev-vdW-DF2": -1.34, "ωB97M-V": -1.49}, "agreement": "The slab's 5 methods with dispersion agree on the sign, and span 0.19 eV, or 12% of r²SCAN+rVV10's value."}], "states": [{"state": "saddle 1", "is": "a saddle", "energy_eV": -0.96, "lengths_Å": {"H113–N72": 1.02, "O108–Si59": 2.27, "O106–H113": 2.11, "N72–Si59": 1.91}, "angles_deg": {"O106–H113–N72": 127, "Si59–N72–H113": 110, "N72–Si59–O108": 74}, "imaginary_wavenumber_per_cm": 60, "bonded_neighbours_Å": {"Si59": "N55 1.71, N49 1.73, N50 1.77, N72 1.91, O108 2.27", "N72": "H90 1.02, H113 1.02, Si69 1.81, Si59 1.91", "O106": "C107 1.23", "O108": "C107 1.27, Si59 2.27", "H113": "N72 1.02"}, "bader_charges_e": {"Si59": 3.17, "N72": -1.66, "O106": -1.25, "O108": -1.29, "H113": 0.44, "sum over the atoms from the gas": -0.45}, "gap_eV": {"r²SCAN+rVV10": 4.07, "HSE06-D3(BJ)": 4.92}, "dipole_e_Å": -0.12}, {"state": "the path's end", "is": "a minimum", "energy_eV": -1.53, "lengths_Å": {"H113–N72": 1.01, "O108–Si59": 1.75, "O106–H113": 3.2, "N72–Si59": 3.31}, "bonded_neighbours_Å": {"Si59": "N55 1.68, N50 1.69, N49 1.70, O108 1.75", "N72": "H113 1.01, H90 1.01, Si69 1.69", "O106": "C107 1.21", "O108": "C107 1.30, Si59 1.75", "H113": "N72 1.01"}, "bader_charges_e": {"Si59": 3.23, "N72": -1.57, "O106": -1.22, "O108": -1.4, "H113": 0.39, "sum over the atoms from the gas": -0.53}, "gap_eV": {"r²SCAN+rVV10": 3.3, "HSE06-D3(BJ)": 4.42}, "dipole_e_Å": 0.02}]}], "rates": {"about": "Rates are by transition-state theory, from each named method's energies on r²SCAN+rVV10's structures, with a value for each temperature. The spread is the range of the methods' logarithms. rev-vdW-DF2 and optB88-vdW are close kin, so their agreement shows little. Gases are ideal, with their translation, rigid rotation, symmetry number and spin. Calculated vibrations are r²SCAN+rVV10's harmonic ones, of the whole molecule and of the surface's light atoms that it engages. A small imaginary one counts as real, and any under 50 cm⁻¹ is raised to that. Estimated vibrations come from a rule of ours, which turns a gas's rigid motions into soft vibrations and is fitted to calculated ones, so their prefactors are only typical ones. On 919 calculated states, most of them outside that fit, it misses the free energy's thermal part by 12% on average (about 13-fold in a rate at 280 °C), and by far more with bulky ligands, so it's shifted to match a like calculated state where there is one. Every site is taken to cover 0.2 nm², to match the calculated one, to ignore its neighbours and to trap each molecule that strikes it while it's empty. Desorption follows from that by detailed balance. “At once” marks a constant over kT/h, about 10¹³ s⁻¹, where this theory fails and no spread is given. A reaction's rate is how fast an unreacted site is converted for good, if that were its only reaction. A product can fall back until its by-product leaves, or until a further step uses it up, which is assumed to take a second. Only the time that a site spends unreacted is counted, so a rate can exceed that step's. A reaction with no barrier, whose product lies below the bound molecule, is taken straight from the gas, with no wait as that molecule, so its rate is an upper limit. The rate includes the wait for a molecule, so it can't exceed the collisions, and methods that all reach that limit may still differ on the barrier. Tunnelling, other conformers and a weakly bound molecule's free gliding are left out, so the spread isn't the whole error. These are single steps on an ideal face, and not rates of growth.", "celsius": [150, 250, 350, 450], "gas_pressure_Pa": 10, "log10_collisions_with_a_site_per_second": [4.4, 4.3, 4.3, 4.3], "the_whole_molecule": {"vibrations": "calculated", "entropy_of_adsorption_J_per_mol_K_at_250_C_and_1_bar": -178, "desorption": {"log10_prefactor_per_second_at_250_C": 17.4, "arrhenius_activation_energy_eV_at_250_C": {"r²SCAN+rVV10": 0.89, "rev-vdW-DF2": 0.79, "optB88-vdW": 0.92, "HSE06-D3(BJ)": 0.85, "ωB97M-V": 0.85}, "log10_rate_constant_per_second": {"r²SCAN+rVV10": [6.8, 8.8, 10.2, 11.1], "rev-vdW-DF2": [8.0, 9.8, 11.0, 11.9], "optB88-vdW": [6.4, 8.6, 10.0, 11.0], "HSE06-D3(BJ)": [7.2, 9.2, 10.5, 11.4], "ωB97M-V": [7.2, 9.2, 10.5, 11.4], "spread": [1.6, 1.2, 1.0, 0.9]}}, "log10_share_of_sites_taken_if_it_did_not_react": {"r²SCAN+rVV10": [-2.4, -4.5, -5.9, -6.9], "rev-vdW-DF2": [-3.6, -5.5, -6.7, -7.6], "optB88-vdW": [-2.1, -4.2, -5.7, -6.7], "HSE06-D3(BJ)": [-2.8, -4.8, -6.2, -7.1], "ωB97M-V": [-2.9, -4.9, -6.2, -7.2], "spread": [1.5, 1.3, 1.0, 0.9]}}, "reactions": [{"equation": "NH₂* + CF₃COOH → O₂CCF₃* + NH₃", "vibrations": "calculated", "over_its_transition_state_from_the_bound_molecule": {"log10_prefactor_per_second_at_250_C": 12.6, "arrhenius_activation_energy_eV_at_250_C": {"r²SCAN+rVV10": 0.64, "rev-vdW-DF2": 0.61, "optB88-vdW": 0.58, "HSE06-D3(BJ)": 0.69, "ωB97M-V": 0.57}, "log10_rate_constant_per_second": {"r²SCAN+rVV10": [4.9, 6.4, 7.4, 8.1], "rev-vdW-DF2": [5.3, 6.7, 7.6, 8.3], "optB88-vdW": [5.6, 6.9, 7.8, 8.5], "HSE06-D3(BJ)": [4.4, 5.9, 7.0, 7.8], "ωB97M-V": [5.7, 7.0, 7.9, 8.6], "spread": [1.3, 1.1, 0.9, 0.8]}}, "log10_reverse_rate_constant_per_second": {"r²SCAN+rVV10": [0.4, 2.5, 4.0, 5.0], "rev-vdW-DF2": [0.6, 2.7, 4.1, 5.2], "optB88-vdW": [0.7, 2.8, 4.2, 5.2], "HSE06-D3(BJ)": [-0.1, 2.1, 3.6, 4.7], "ωB97M-V": [0.7, 2.8, 4.2, 5.2], "spread": [0.8, 0.7, 0.6]}, "desorption_of_its_by_product": {"log10_prefactor_per_second_at_250_C": 15.0, "arrhenius_activation_energy_eV_at_250_C": {"r²SCAN+rVV10": 0.39, "rev-vdW-DF2": 0.36, "optB88-vdW": 0.42, "HSE06-D3(BJ)": 0.4, "ωB97M-V": 0.38}, "log10_rate_constant_per_second": {"r²SCAN+rVV10": [10.3, 11.2, 11.8, 12.3], "rev-vdW-DF2": [10.7, 11.6, 12.1, 12.5], "optB88-vdW": [10.0, 11.0, 11.6, 12.1], "HSE06-D3(BJ)": [10.2, 11.2, 11.8, 12.2], "ωB97M-V": [10.5, 11.4, 12.0, 12.4], "spread": [0.7, 0.6, 0.4]}}, "log10_chance_that_a_colliding_molecule_reacts_before_it_leaves": {"r²SCAN+rVV10": [-1.9, -2.5, -2.8, -3.1], "rev-vdW-DF2": [-2.7, -3.2, -3.6], "optB88-vdW": [-0.9, -1.6, -2.1, -2.5], "HSE06-D3(BJ)": [-2.9, -3.3, -3.5], "ωB97M-V": [-1.5, -2.2, -2.6, -2.9]}, "log10_rate_per_site_per_second_if_it_were_the_only_reaction": {"r²SCAN+rVV10": [2.5, 1.9, 1.5, 1.2], "rev-vdW-DF2": [1.6, 1.2, 0.9, 0.7], "optB88-vdW": [3.5, 2.7, 2.2], "HSE06-D3(BJ)": [1.5, 1.1, 0.8, 0.6], "ωB97M-V": [2.9, 2.2, 1.7, 1.4]}}, {"equation": "CF₃COOH → C₂O₂F₃* + H*", "note": "No barrier was found on the path to its product. By r²SCAN+rVV10 at 150 °C its product mostly falls back, so its rate rests on the assumed further step, and would be higher if that is quicker.", "vibrations": "calculated", "log10_rate_per_site_per_second_if_it_were_the_only_reaction": {"r²SCAN+rVV10": [2.6, -2.6, -4.1], "rev-vdW-DF2": [1.7, -1.3, -3.3, -4.7], "optB88-vdW": [3.3, 0.1, -2.1], "HSE06-D3(BJ)": [2.1, -0.9, -3.0, -4.4], "ωB97M-V": [1.4, -1.5, -4.8]}}, {"equation": "CF₃COOH → O₂CCF₃* + H*, opening one of the face's Si–N bonds", "note": "By r²SCAN+rVV10 at 150 °C its product mostly falls back, so its rate rests on the assumed further step, and would be higher if that is quicker.", "vibrations": "calculated and estimated", "over_its_transition_state_from_the_bound_molecule": {"log10_prefactor_per_second_at_250_C": 12.6, "arrhenius_activation_energy_eV_at_250_C": {"r²SCAN+rVV10": 0.04, "rev-vdW-DF2": 0.06, "optB88-vdW": 0.08, "HSE06-D3(BJ)": 0.1, "ωB97M-V": 0.03}, "log10_rate_constant_per_second": {"r²SCAN+rVV10": [12.0, 12.1, 12.2, 12.2], "rev-vdW-DF2": [11.9, 12.0, 12.1, 12.2], "optB88-vdW": [11.6, 11.8, 11.9, 12.0], "HSE06-D3(BJ)": [11.4, 11.6, 11.8, 11.9], "ωB97M-V": [12.2, 12.2, 12.3, 12.3], "spread": [0.8, 0.6, 0.4]}}, "log10_reverse_rate_constant_per_second": {"r²SCAN+rVV10": [5.8, 7.1, 8.1, 8.8], "rev-vdW-DF2": [6.6, 7.8, 8.6, 9.2], "optB88-vdW": [5.7, 7.1, 8.0, 8.7], "HSE06-D3(BJ)": [6.6, 7.8, 8.6, 9.2], "ωB97M-V": [5.9, 7.3, 8.2, 8.8], "spread": [0.9, 0.7, 0.6]}, "log10_rate_of_first_reaching_its_product_per_site_per_second": {"r²SCAN+rVV10": [4.4, 4.3, 4.3, 4.2], "rev-vdW-DF2": [4.4, 4.3, 4.3, 4.1], "optB88-vdW": [4.4, 4.3, 4.3, 4.2], "HSE06-D3(BJ)": [4.4, 4.3, 4.3, 4.1], "ωB97M-V": [4.4, 4.3, 4.3, 4.2], "spread": [0.0, 0.0, 0.0, 0.1]}, "log10_rate_per_site_per_second_if_it_were_the_only_reaction": {"rev-vdW-DF2": [1.6, -1.3, -3.3, -4.7], "HSE06-D3(BJ)": [2.0, -1.0, -3.0, -4.5], "ωB97M-V": [3.3, 0.1, -2.1]}}]}, "run_times": ["placing of the adsorbate's starts, by geometry alone: 3 s on 4 vCPUs (AMD EPYC).", "relaxations with a learned potential, and not DFT, 2 runs (113 atoms): 2 to 54 s each on one shared H100.", "anneals by molecular dynamics, and relaxations with a learned potential, and not DFT, 5 runs (109 to 113 atoms): 37 to 88 s each on one shared H100.", "search for poses with the learned potential PET-MAD-S 1.6.0 and D3 (113 atoms): 1,158 s on 16 vCPUs (Intel Xeon).", "r²SCAN+rVV10 relaxation, with the learned potential PET-MAD choosing the steps, 21 runs (105 to 113 atoms): 33 to 182 s each on 16 vCPUs (AMD EPYC, Intel Xeon).", "r²SCAN+rVV10 single point, with a search for lower electronic states, 29 runs (105 to 113 atoms): 32 to 84 s each on 16 vCPUs (AMD EPYC, Intel Xeon).", "r²SCAN+rVV10 relaxation of a molecule in the DFT code, with the learned potential PET-MAD choosing the steps, 3 runs (4 to 8 atoms): 21 to 35 s each on 8 vCPUs (AMD EPYC, Intel Xeon).", "r²SCAN+rVV10 single point of a molecule in the DFT code, with a search for lower electronic states, 3 runs (4 to 8 atoms): 18 to 35 s each on 8 vCPUs (AMD EPYC, Intel Xeon).", "search for the step's paths with the learned potential PET-MAD and D3(BJ), 2 runs (113 atoms): 6,311 to 6,938 s each on 16 vCPUs (AMD EPYC).", "first guesses at the step's saddles with the learned potential PET-MAD and D3(BJ), 2 runs (113 atoms): 588 to 701 s each on 16 vCPUs (AMD EPYC).", "searches for saddles and their ends with a learned potential, and not DFT, 6 runs (113 atoms): 33 to 467 s each on one shared H100.", "turning groups about their bonds, with no energies, 2 runs: 4 s each on 4 vCPUs (AMD EPYC).", "checks of the proposed structures with the learned potential PET-MAD and D3(BJ), 2 runs (113 atoms): 309 to 651 s each on 8 vCPUs (AMD EPYC).", "r²SCAN+rVV10 search for saddles and their ends in the DFT code, with the learned potential PET-MAD choosing the steps, 8 runs (113 atoms): 112 to 1,542 s each on 16 vCPUs (AMD EPYC, Intel Xeon).", "rev-vdW-DF2 single point of a molecule in the DFT code, with a search for lower electronic states, 3 runs (4 to 8 atoms): 17 to 44 s each on 8 vCPUs (AMD EPYC, Intel Xeon).", "optB88-vdW single point of a molecule in the DFT code, with a search for lower electronic states, 3 runs (4 to 8 atoms): 18 to 51 s each on 8 vCPUs (AMD EPYC, Intel Xeon).", "HSE06-D3(BJ) single point of a molecule in the DFT code, with a search for lower electronic states, 3 runs (4 to 8 atoms): 34 to 52 s each on 8 vCPUs (Intel Xeon).", "ωB97M-V single point of a molecule in the DFT code, with a search for lower electronic states, 3 runs (4 to 8 atoms): 51 to 124 s each on 8 vCPUs (AMD EPYC, Intel Xeon).", "rev-vdW-DF2 single point, with a search for lower electronic states, 4 runs (105 to 113 atoms): 26 to 61 s each on 16 vCPUs (AMD EPYC).", "optB88-vdW single point, with a search for lower electronic states, 4 runs (105 to 113 atoms): 24 to 46 s each on 16 vCPUs (AMD EPYC, Intel Xeon).", "HSE06-D3(BJ) single point, with a search for lower electronic states, 4 runs (105 to 113 atoms): 12 to 16 s each on one H200.", "ωB97M-V single point, with a search for lower electronic states, 4 runs (105 to 113 atoms): 24 to 26 s each on one H200.", "rev-vdW-DF2 single points on 4 structures in the DFT code, with a search for lower electronic states (113 atoms): 243 s on 16 vCPUs (AMD EPYC).", "optB88-vdW single points on 4 structures in the DFT code, with a search for lower electronic states (113 atoms): 209 s on 16 vCPUs (AMD EPYC).", "HSE06-D3(BJ) single points on 4 structures in the DFT code, with a search for lower electronic states (113 atoms): 63 s on one H200.", "ωB97M-V single points on 4 structures in the DFT code, with a search for lower electronic states (113 atoms): 121 s on one H200.", "rev-vdW-DF2 single points on 5 structures in the DFT code, with a search for lower electronic states, 2 runs (113 atoms): 170 to 237 s each on 16 vCPUs (AMD EPYC).", "optB88-vdW single points on 5 structures in the DFT code, with a search for lower electronic states, 2 runs (113 atoms): 184 to 260 s each on 16 vCPUs (AMD EPYC, Intel Xeon).", "HSE06-D3(BJ) single points on 5 structures in the DFT code, with a search for lower electronic states, 2 runs (113 atoms): 56 to 86 s each on one H200.", "ωB97M-V single points on 5 structures in the DFT code, with a search for lower electronic states, 2 runs (113 atoms): 112 to 150 s each on one H200.", "r²SCAN+rVV10 force constants by finite differences in the DFT code, 11 runs (105 to 113 atoms): 43 to 1,354 s each on 16 vCPUs (AMD EPYC, Intel Xeon).", "r²SCAN+rVV10 force constants by finite differences in the DFT code, 2 runs (4 to 8 atoms): 187 to 234 s each on 8 vCPUs (AMD EPYC, Intel Xeon)."]}